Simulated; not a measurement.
{"series": "on several surfaces: GaMe₃ dissociates at its bond to Me", "what_changes": "the surface", "about": "These values are gathered from the members' own records, and the series may have further members that aren't given here. A pair of members is compared in the methods that have both. The methods disagree on it if two put it in opposite orders, each by more than any stated margin, and it's otherwise too close to tell if one is within that margin. Signs are counted likewise. A percentage is null where the mean size is within the margin. Agreement between methods doesn't show that they're right.", "quantities": [{"quantity": "the barrier from the lowest earlier minimum on the surface to the saddle, in eV", "methods_and_checks": [{"for": ["bare Si(100), with buckled dimers (p(2×2))", "bare amorphous InGaZnO₄", "bare anatase TiO₂(101)", "bare monoclinic HfO₂(-111)", "bare monoclinic ZrO₂(-111)", "bare α-Al₂O₃(0001)", "bare β-Si₃N₄(0001)"], "about": "Plane-wave PAW DFT on slabs in VASP 6.6.1, with no zero-point terms. A learned potential proposed the structures, r²SCAN+rVV10 converged them, and any other method is a single point on those. This sort of step missed our check against measurements. Against 2 measured activation energies of water's and methanol's sticking on Si(001), with zero-point terms added, r²SCAN+rVV10 was off by 0.45 eV on average (123% of their mean size), and too low in each. On the same structures the error was 0.27 eV (74%) in HSE06-D3(BJ), 0.33 eV (92%) in rev-vdW-DF2, 0.15 eV (40%) in RPBE. An apparent activation energy of sticking is only a rough measure of the saddle's energy from the gas. No precursor was checked. These checks, and any counts of repeated searches, are from calculations in our DFT code, another code. On our DFT code's structures for 81 cases, VASP's barriers and energies differed from that code's by a mean 0.016 eV in r²SCAN+rVV10 (1.4% of their mean size), by 0.009 eV or less in HSE06-D3(BJ) and RPBE (under 1%), and by 0.031 eV in rev-vdW-DF2 (3%). In the 38 quickest of 64 cases that were repeated whole, r²SCAN+rVV10's values differed by a median 0.013 eV (1%). But three of those searches ended with another path or site, and had values up to fourfold, or 1.5 eV, apart. RPBE has no dispersion term, so can put a state that dispersion binds, as it does a large adsorbed molecule, far too high. The methods' agreement is therefore also counted without it."}, {"for": ["bare α-quartz SiO₂(0001), closed by siloxane bridges"], "about": "Plane-wave PAW DFT on slabs in VASP 6.6.1, with no zero-point terms. A learned potential proposed the structures, r²SCAN+rVV10 converged them, and any other method is a single point on those. This sort of step missed our check against measurements. Against 2 measured activation energies of water's and methanol's sticking on Si(001), with zero-point terms added, r²SCAN+rVV10 was off by 0.45 eV on average (123% of their mean size), and too low in each. On the same structures the error was 0.27 eV (74%) in HSE06-D3(BJ), 0.33 eV (92%) in rev-vdW-DF2, 0.15 eV (40%) in RPBE. An apparent activation energy of sticking is only a rough measure of the saddle's energy from the gas. No precursor was checked. These checks, and any counts of repeated searches, are from calculations in our DFT code, another code. On our DFT code's structures for 81 cases, VASP's barriers and energies differed from that code's by a mean 0.016 eV in r²SCAN+rVV10 (1.4% of their mean size), by 0.009 eV or less in HSE06-D3(BJ) and RPBE (under 1%), and by 0.031 eV in rev-vdW-DF2 (3%). In the 38 quickest of 64 cases that were repeated whole, r²SCAN+rVV10's values differed by a median 0.013 eV (1%). But three of those searches ended with another path or site, and had values up to fourfold, or 1.5 eV, apart. RPBE has no dispersion term, so can put a state that dispersion binds, as it does a large adsorbed molecule, far too high. The methods' agreement is therefore also counted without it. A value “on a cluster” is a hybrid's on the slab, corrected to the named method on a cluster that is cut from it, and so isn't independent of that hybrid's."}], "members": [{"member": "bare Si(100), with buckled dimers (p(2×2))", "note": "A path with no barrier was found."}, {"member": "bare amorphous InGaZnO₄", "note": "A path with no barrier was found."}, {"member": "bare anatase TiO₂(101)", "note": "Its own record lists a doubt. Its saddle is very loose, or another motion's.", "r²SCAN+rVV10": 0.39, "HSE06-D3(BJ)": 0.27, "rev-vdW-DF2": 0.35, "RPBE": 0.26}, {"member": "bare monoclinic HfO₂(-111)", "note": "Its own record lists a doubt. Its saddle is very loose, or another motion's.", "r²SCAN+rVV10": 0.46, "HSE06-D3(BJ)": 0.37, "rev-vdW-DF2": 0.37, "RPBE": 0.24}, {"member": "bare monoclinic ZrO₂(-111)", "note": "Its own record lists a doubt. Its saddle is very loose, or another motion's.", "r²SCAN+rVV10": 0.57, "HSE06-D3(BJ)": 0.52, "rev-vdW-DF2": 0.45, "RPBE": 0.09}, {"member": "bare α-Al₂O₃(0001)", "note": "A path with no barrier was found."}, {"member": "bare α-quartz SiO₂(0001), closed by siloxane bridges", "note": "Its own record lists a doubt.", "r²SCAN+rVV10": 2.98, "HSE06-D3(BJ)": 3.04, "rev-vdW-DF2": 2.85, "RPBE": 3.54, "ωB97M-V on a cluster": 3.01}, {"member": "bare β-Si₃N₄(0001)", "note": "A path with no barrier was found."}], "agreement": {"margin": 0.03, "all methods but RPBE and ωB97M-V on a cluster": {"on_each_member's_sign": {"agree": 4, "disagree": 0}, "on_each_pair's_order": {"agree": 5, "disagree": 0, "too_close_to_tell": 1}}, "all methods": {"on_each_member's_sign": {"agree": 4, "disagree": 0}, "on_each_pair's_order": {"agree": 3, "disagree": 2, "too_close_to_tell": 1}}, "HSE06-D3(BJ) against r²SCAN+rVV10": {"on_each_member's_sign": {"agree": 4, "disagree": 0}, "on_each_pair's_order": {"agree": 6, "disagree": 0}, "mean_difference": -0.05, "mean_absolute_difference_as_percent_of_the_mean_size": 7.3, "mean_absolute_difference_in_changes_between_members_as_percent_of_their_mean_size": 7.4}, "rev-vdW-DF2 against r²SCAN+rVV10": {"on_each_member's_sign": {"agree": 4, "disagree": 0}, "on_each_pair's_order": {"agree": 5, "disagree": 0, "too_close_to_tell": 1}, "mean_difference": -0.095, "mean_absolute_difference_as_percent_of_the_mean_size": 8.6, "mean_absolute_difference_in_changes_between_members_as_percent_of_their_mean_size": 3.8}, "RPBE against r²SCAN+rVV10": {"on_each_member's_sign": {"agree": 4, "disagree": 0}, "on_each_pair's_order": {"agree": 3, "disagree": 2, "too_close_to_tell": 1}, "mean_difference": -0.0675, "mean_absolute_difference_as_percent_of_the_mean_size": 31.6, "mean_absolute_difference_in_changes_between_members_as_percent_of_their_mean_size": 40.7}}}, {"quantity": "the largest rise on the whole way from the reactants to the products, any desorption included, in eV", "methods_and_checks": [{"for": ["bare Si(100), with buckled dimers (p(2×2))", "bare amorphous InGaZnO₄", "bare anatase TiO₂(101)", "bare monoclinic HfO₂(-111)", "bare monoclinic ZrO₂(-111)", "bare α-Al₂O₃(0001)", "bare β-Si₃N₄(0001)"], "about": "Plane-wave PAW DFT on slabs in VASP 6.6.1, with no zero-point terms. A learned potential proposed the structures, r²SCAN+rVV10 converged them, and any other method is a single point on those. This sort of step missed our check against measurements. Against 2 measured activation energies of water's and methanol's sticking on Si(001), with zero-point terms added, r²SCAN+rVV10 was off by 0.45 eV on average (123% of their mean size), and too low in each. On the same structures the error was 0.27 eV (74%) in HSE06-D3(BJ), 0.33 eV (92%) in rev-vdW-DF2, 0.15 eV (40%) in RPBE. An apparent activation energy of sticking is only a rough measure of the saddle's energy from the gas. No precursor was checked. These checks, and any counts of repeated searches, are from calculations in our DFT code, another code. On our DFT code's structures for 81 cases, VASP's barriers and energies differed from that code's by a mean 0.016 eV in r²SCAN+rVV10 (1.4% of their mean size), by 0.009 eV or less in HSE06-D3(BJ) and RPBE (under 1%), and by 0.031 eV in rev-vdW-DF2 (3%). In the 38 quickest of 64 cases that were repeated whole, r²SCAN+rVV10's values differed by a median 0.013 eV (1%). But three of those searches ended with another path or site, and had values up to fourfold, or 1.5 eV, apart. RPBE has no dispersion term, so can put a state that dispersion binds, as it does a large adsorbed molecule, far too high. The methods' agreement is therefore also counted without it."}, {"for": ["bare α-quartz SiO₂(0001), closed by siloxane bridges"], "about": "Plane-wave PAW DFT on slabs in VASP 6.6.1, with no zero-point terms. A learned potential proposed the structures, r²SCAN+rVV10 converged them, and any other method is a single point on those. This sort of step missed our check against measurements. Against 2 measured activation energies of water's and methanol's sticking on Si(001), with zero-point terms added, r²SCAN+rVV10 was off by 0.45 eV on average (123% of their mean size), and too low in each. On the same structures the error was 0.27 eV (74%) in HSE06-D3(BJ), 0.33 eV (92%) in rev-vdW-DF2, 0.15 eV (40%) in RPBE. An apparent activation energy of sticking is only a rough measure of the saddle's energy from the gas. No precursor was checked. These checks, and any counts of repeated searches, are from calculations in our DFT code, another code. On our DFT code's structures for 81 cases, VASP's barriers and energies differed from that code's by a mean 0.016 eV in r²SCAN+rVV10 (1.4% of their mean size), by 0.009 eV or less in HSE06-D3(BJ) and RPBE (under 1%), and by 0.031 eV in rev-vdW-DF2 (3%). In the 38 quickest of 64 cases that were repeated whole, r²SCAN+rVV10's values differed by a median 0.013 eV (1%). But three of those searches ended with another path or site, and had values up to fourfold, or 1.5 eV, apart. RPBE has no dispersion term, so can put a state that dispersion binds, as it does a large adsorbed molecule, far too high. The methods' agreement is therefore also counted without it. A value “on a cluster” is a hybrid's on the slab, corrected to the named method on a cluster that is cut from it, and so isn't independent of that hybrid's."}], "members": [{"member": "bare Si(100), with buckled dimers (p(2×2))", "note": "A path with no barrier was found. The rise from the adsorbed complex is unknown."}, {"member": "bare amorphous InGaZnO₄", "note": "A path with no barrier was found. The rise from the adsorbed complex is unknown."}, {"member": "bare anatase TiO₂(101)", "note": "Its own record lists a doubt. Its saddle is very loose, or another motion's.", "r²SCAN+rVV10": 0.39, "HSE06-D3(BJ)": 0.27, "rev-vdW-DF2": 0.35, "RPBE": 0.53}, {"member": "bare monoclinic HfO₂(-111)", "note": "Its own record lists a doubt. Its saddle is very loose, or another motion's.", "r²SCAN+rVV10": 0.46, "HSE06-D3(BJ)": 0.37, "rev-vdW-DF2": 0.37, "RPBE": 0.24}, {"member": "bare monoclinic ZrO₂(-111)", "note": "Its own record lists a doubt. Its saddle is very loose, or another motion's.", "r²SCAN+rVV10": 0.57, "HSE06-D3(BJ)": 0.52, "rev-vdW-DF2": 0.45, "RPBE": 0.29}, {"member": "bare α-Al₂O₃(0001)", "note": "A path with no barrier was found. The rise from the adsorbed complex is unknown."}, {"member": "bare α-quartz SiO₂(0001), closed by siloxane bridges", "note": "Its own record lists a doubt.", "r²SCAN+rVV10": 2.98, "HSE06-D3(BJ)": 3.04, "rev-vdW-DF2": 2.85, "RPBE": 3.82, "ωB97M-V on a cluster": 3.01}, {"member": "bare β-Si₃N₄(0001)", "note": "No saddle was found. Its own record lists a doubt.", "r²SCAN+rVV10": 0.0}], "agreement": {"margin": 0.03, "all methods but RPBE and ωB97M-V on a cluster": {"on_each_member's_sign": {"agree": 4, "disagree": 0}, "on_each_pair's_order": {"agree": 5, "disagree": 0, "too_close_to_tell": 1}}, "all methods": {"on_each_member's_sign": {"agree": 4, "disagree": 0}, "on_each_pair's_order": {"agree": 4, "disagree": 2}}, "HSE06-D3(BJ) against r²SCAN+rVV10": {"on_each_member's_sign": {"agree": 4, "disagree": 0}, "on_each_pair's_order": {"agree": 6, "disagree": 0}, "mean_difference": -0.05, "mean_absolute_difference_as_percent_of_the_mean_size": 7.3, "mean_absolute_difference_in_changes_between_members_as_percent_of_their_mean_size": 7.4}, "rev-vdW-DF2 against r²SCAN+rVV10": {"on_each_member's_sign": {"agree": 4, "disagree": 0}, "on_each_pair's_order": {"agree": 5, "disagree": 0, "too_close_to_tell": 1}, "mean_difference": -0.095, "mean_absolute_difference_as_percent_of_the_mean_size": 8.6, "mean_absolute_difference_in_changes_between_members_as_percent_of_their_mean_size": 3.8}, "RPBE against r²SCAN+rVV10": {"on_each_member's_sign": {"agree": 4, "disagree": 0}, "on_each_pair's_order": {"agree": 4, "disagree": 2}, "mean_difference": 0.12, "mean_absolute_difference_as_percent_of_the_mean_size": 33.6, "mean_absolute_difference_in_changes_between_members_as_percent_of_their_mean_size": 47.2}}}, {"quantity": "the saddle's energy from the gas, in eV", "methods_and_checks": [{"for": ["bare Si(100), with buckled dimers (p(2×2))", "bare amorphous InGaZnO₄", "bare anatase TiO₂(101)", "bare monoclinic HfO₂(-111)", "bare monoclinic ZrO₂(-111)", "bare α-Al₂O₃(0001)", "bare β-Si₃N₄(0001)"], "about": "Plane-wave PAW DFT on slabs in VASP 6.6.1, with no zero-point terms. A learned potential proposed the structures, r²SCAN+rVV10 converged them, and any other method is a single point on those. This sort of step missed our check against measurements. Against 2 measured activation energies of water's and methanol's sticking on Si(001), with zero-point terms added, r²SCAN+rVV10 was off by 0.45 eV on average (123% of their mean size), and too low in each. On the same structures the error was 0.27 eV (74%) in HSE06-D3(BJ), 0.33 eV (92%) in rev-vdW-DF2, 0.15 eV (40%) in RPBE. An apparent activation energy of sticking is only a rough measure of the saddle's energy from the gas. No precursor was checked. These checks, and any counts of repeated searches, are from calculations in our DFT code, another code. On our DFT code's structures for 81 cases, VASP's barriers and energies differed from that code's by a mean 0.016 eV in r²SCAN+rVV10 (1.4% of their mean size), by 0.009 eV or less in HSE06-D3(BJ) and RPBE (under 1%), and by 0.031 eV in rev-vdW-DF2 (3%). In the 38 quickest of 64 cases that were repeated whole, r²SCAN+rVV10's values differed by a median 0.013 eV (1%). But three of those searches ended with another path or site, and had values up to fourfold, or 1.5 eV, apart. RPBE has no dispersion term, so can put a state that dispersion binds, as it does a large adsorbed molecule, far too high. The methods' agreement is therefore also counted without it."}, {"for": ["bare α-quartz SiO₂(0001), closed by siloxane bridges"], "about": "Plane-wave PAW DFT on slabs in VASP 6.6.1, with no zero-point terms. A learned potential proposed the structures, r²SCAN+rVV10 converged them, and any other method is a single point on those. This sort of step missed our check against measurements. Against 2 measured activation energies of water's and methanol's sticking on Si(001), with zero-point terms added, r²SCAN+rVV10 was off by 0.45 eV on average (123% of their mean size), and too low in each. On the same structures the error was 0.27 eV (74%) in HSE06-D3(BJ), 0.33 eV (92%) in rev-vdW-DF2, 0.15 eV (40%) in RPBE. An apparent activation energy of sticking is only a rough measure of the saddle's energy from the gas. No precursor was checked. These checks, and any counts of repeated searches, are from calculations in our DFT code, another code. On our DFT code's structures for 81 cases, VASP's barriers and energies differed from that code's by a mean 0.016 eV in r²SCAN+rVV10 (1.4% of their mean size), by 0.009 eV or less in HSE06-D3(BJ) and RPBE (under 1%), and by 0.031 eV in rev-vdW-DF2 (3%). In the 38 quickest of 64 cases that were repeated whole, r²SCAN+rVV10's values differed by a median 0.013 eV (1%). But three of those searches ended with another path or site, and had values up to fourfold, or 1.5 eV, apart. RPBE has no dispersion term, so can put a state that dispersion binds, as it does a large adsorbed molecule, far too high. The methods' agreement is therefore also counted without it. A value “on a cluster” is a hybrid's on the slab, corrected to the named method on a cluster that is cut from it, and so isn't independent of that hybrid's."}], "members": [{"member": "bare Si(100), with buckled dimers (p(2×2))", "note": "A path with no barrier was found."}, {"member": "bare amorphous InGaZnO₄", "note": "A path with no barrier was found."}, {"member": "bare anatase TiO₂(101)", "note": "Its own record lists a doubt. Its saddle is very loose, or another motion's.", "r²SCAN+rVV10": -0.75, "HSE06-D3(BJ)": -0.93, "rev-vdW-DF2": -0.54, "RPBE": 0.53}, {"member": "bare monoclinic HfO₂(-111)", "note": "Its own record lists a doubt. Its saddle is very loose, or another motion's.", "r²SCAN+rVV10": -1.17, "HSE06-D3(BJ)": -1.3, "rev-vdW-DF2": -0.9, "RPBE": 0.18}, {"member": "bare monoclinic ZrO₂(-111)", "note": "Its own record lists a doubt. Its saddle is very loose, or another motion's.", "r²SCAN+rVV10": -1.0, "HSE06-D3(BJ)": -1.2, "rev-vdW-DF2": -0.78, "RPBE": 0.28}, {"member": "bare α-Al₂O₃(0001)", "note": "A path with no barrier was found."}, {"member": "bare α-quartz SiO₂(0001), closed by siloxane bridges", "note": "Its own record lists a doubt.", "r²SCAN+rVV10": 2.48, "HSE06-D3(BJ)": 2.48, "rev-vdW-DF2": 2.41, "RPBE": 3.82, "ωB97M-V on a cluster": 2.44}, {"member": "bare β-Si₃N₄(0001)", "note": "A path with no barrier was found."}], "agreement": {"margin": 0.03, "all methods but RPBE and ωB97M-V on a cluster": {"on_each_member's_sign": {"agree": 4, "disagree": 0}, "on_each_pair's_order": {"agree": 6, "disagree": 0}}, "all methods": {"on_each_member's_sign": {"agree": 1, "disagree": 3}, "on_each_pair's_order": {"agree": 6, "disagree": 0}}, "HSE06-D3(BJ) against r²SCAN+rVV10": {"on_each_member's_sign": {"agree": 4, "disagree": 0}, "on_each_pair's_order": {"agree": 6, "disagree": 0}, "mean_difference": -0.128, "mean_absolute_difference_as_percent_of_the_mean_size": 9.4, "mean_absolute_difference_in_changes_between_members_as_percent_of_their_mean_size": 5.8}, "rev-vdW-DF2 against r²SCAN+rVV10": {"on_each_member's_sign": {"agree": 4, "disagree": 0}, "on_each_pair's_order": {"agree": 6, "disagree": 0}, "mean_difference": 0.158, "mean_absolute_difference_as_percent_of_the_mean_size": 14.3, "mean_absolute_difference_in_changes_between_members_as_percent_of_their_mean_size": 9.2}, "RPBE against r²SCAN+rVV10": {"on_each_member's_sign": {"agree": 1, "disagree": 3}, "on_each_pair's_order": {"agree": 6, "disagree": 0}, "mean_difference": 1.31, "mean_absolute_difference_as_percent_of_the_mean_size": 97.2, "mean_absolute_difference_in_changes_between_members_as_percent_of_their_mean_size": 2.4}}}, {"quantity": "the adsorption energy, in eV", "methods_and_checks": [{"for": ["bare Si(100), with buckled dimers (p(2×2))", "bare amorphous InGaZnO₄", "bare anatase TiO₂(101)", "bare monoclinic HfO₂(-111)", "bare monoclinic ZrO₂(-111)", "bare α-Al₂O₃(0001)"], "about": "Plane-wave PAW DFT on slabs in VASP 6.6.1, with no zero-point terms. A learned potential proposed the structures, r²SCAN+rVV10 converged them, and any other method is a single point on those. This sort of step missed our check against measurements. Against 2 measured activation energies of water's and methanol's sticking on Si(001), with zero-point terms added, r²SCAN+rVV10 was off by 0.45 eV on average (123% of their mean size), and too low in each. On the same structures the error was 0.27 eV (74%) in HSE06-D3(BJ), 0.33 eV (92%) in rev-vdW-DF2, 0.15 eV (40%) in RPBE. An apparent activation energy of sticking is only a rough measure of the saddle's energy from the gas. No precursor was checked. These checks, and any counts of repeated searches, are from calculations in our DFT code, another code. On our DFT code's structures for 81 cases, VASP's barriers and energies differed from that code's by a mean 0.016 eV in r²SCAN+rVV10 (1.4% of their mean size), by 0.009 eV or less in HSE06-D3(BJ) and RPBE (under 1%), and by 0.031 eV in rev-vdW-DF2 (3%). In the 38 quickest of 64 cases that were repeated whole, r²SCAN+rVV10's values differed by a median 0.013 eV (1%). But three of those searches ended with another path or site, and had values up to fourfold, or 1.5 eV, apart. RPBE has no dispersion term, so can put a state that dispersion binds, as it does a large adsorbed molecule, far too high. The methods' agreement is therefore also counted without it."}, {"for": ["bare α-quartz SiO₂(0001), closed by siloxane bridges"], "about": "Plane-wave PAW DFT on slabs in VASP 6.6.1, with no zero-point terms. A learned potential proposed the structures, r²SCAN+rVV10 converged them, and any other method is a single point on those. This sort of step missed our check against measurements. Against 2 measured activation energies of water's and methanol's sticking on Si(001), with zero-point terms added, r²SCAN+rVV10 was off by 0.45 eV on average (123% of their mean size), and too low in each. On the same structures the error was 0.27 eV (74%) in HSE06-D3(BJ), 0.33 eV (92%) in rev-vdW-DF2, 0.15 eV (40%) in RPBE. An apparent activation energy of sticking is only a rough measure of the saddle's energy from the gas. No precursor was checked. These checks, and any counts of repeated searches, are from calculations in our DFT code, another code. On our DFT code's structures for 81 cases, VASP's barriers and energies differed from that code's by a mean 0.016 eV in r²SCAN+rVV10 (1.4% of their mean size), by 0.009 eV or less in HSE06-D3(BJ) and RPBE (under 1%), and by 0.031 eV in rev-vdW-DF2 (3%). In the 38 quickest of 64 cases that were repeated whole, r²SCAN+rVV10's values differed by a median 0.013 eV (1%). But three of those searches ended with another path or site, and had values up to fourfold, or 1.5 eV, apart. RPBE has no dispersion term, so can put a state that dispersion binds, as it does a large adsorbed molecule, far too high. The methods' agreement is therefore also counted without it. A value “on a cluster” is a hybrid's on the slab, corrected to the named method on a cluster that is cut from it, and so isn't independent of that hybrid's."}], "members": [{"member": "bare Si(100), with buckled dimers (p(2×2))", "r²SCAN+rVV10": -0.55, "HSE06-D3(BJ)": -0.56, "rev-vdW-DF2": -0.53, "RPBE": 0.22}, {"member": "bare amorphous InGaZnO₄", "note": "It lies at whichever site of one amorphous patch its own search chose, so a difference from another member can be that of their sites.", "r²SCAN+rVV10": -1.74, "HSE06-D3(BJ)": -1.67, "rev-vdW-DF2": -1.36, "RPBE": -0.36}, {"member": "bare anatase TiO₂(101)", "note": "Its own record lists a doubt.", "r²SCAN+rVV10": -1.14, "HSE06-D3(BJ)": -1.2, "rev-vdW-DF2": -0.88, "RPBE": 0.27}, {"member": "bare monoclinic HfO₂(-111)", "note": "Its own record lists a doubt.", "r²SCAN+rVV10": -1.63, "HSE06-D3(BJ)": -1.67, "rev-vdW-DF2": -1.27, "RPBE": -0.06}, {"member": "bare monoclinic ZrO₂(-111)", "note": "Its own record lists a doubt.", "r²SCAN+rVV10": -1.57, "HSE06-D3(BJ)": -1.71, "rev-vdW-DF2": -1.23, "RPBE": 0.19}, {"member": "bare α-Al₂O₃(0001)", "r²SCAN+rVV10": -1.83, "HSE06-D3(BJ)": -1.84, "rev-vdW-DF2": -1.56, "RPBE": -0.29}, {"member": "bare α-quartz SiO₂(0001), closed by siloxane bridges", "note": "Its own record lists a doubt.", "r²SCAN+rVV10": -0.5, "HSE06-D3(BJ)": -0.56, "rev-vdW-DF2": -0.44, "RPBE": 0.28, "ωB97M-V on a cluster": -0.58}], "agreement": {"margin": 0.03, "all methods but RPBE and ωB97M-V on a cluster": {"on_each_member's_sign": {"agree": 7, "disagree": 0}, "on_each_pair's_order": {"agree": 17, "disagree": 2, "too_close_to_tell": 2}}, "all methods": {"on_each_member's_sign": {"agree": 3, "disagree": 4}, "on_each_pair's_order": {"agree": 13, "disagree": 4, "too_close_to_tell": 4}}, "HSE06-D3(BJ) against r²SCAN+rVV10": {"on_each_member's_sign": {"agree": 7, "disagree": 0}, "on_each_pair's_order": {"agree": 17, "disagree": 2, "too_close_to_tell": 2}, "mean_difference": -0.0357, "mean_absolute_difference_as_percent_of_the_mean_size": 4.4, "mean_absolute_difference_in_changes_between_members_as_percent_of_their_mean_size": 11.4}, "rev-vdW-DF2 against r²SCAN+rVV10": {"on_each_member's_sign": {"agree": 7, "disagree": 0}, "on_each_pair's_order": {"agree": 21, "disagree": 0}, "mean_difference": 0.241, "mean_absolute_difference_as_percent_of_the_mean_size": 18.9, "mean_absolute_difference_in_changes_between_members_as_percent_of_their_mean_size": 25.7}, "RPBE against r²SCAN+rVV10": {"on_each_member's_sign": {"agree": 3, "disagree": 4}, "on_each_pair's_order": {"agree": 17, "disagree": 2, "too_close_to_tell": 2}, "mean_difference": 1.32, "mean_absolute_difference_as_percent_of_the_mean_size": 102.8, "mean_absolute_difference_in_changes_between_members_as_percent_of_their_mean_size": 68.7}}}, {"quantity": "the reaction energy, in eV", "methods_and_checks": [{"for": ["bare Si(100), with buckled dimers (p(2×2))", "bare amorphous InGaZnO₄", "bare anatase TiO₂(101)", "bare monoclinic HfO₂(-111)", "bare monoclinic ZrO₂(-111)", "bare α-Al₂O₃(0001)", "bare β-Si₃N₄(0001)"], "about": "Plane-wave PAW DFT on slabs in VASP 6.6.1, with no zero-point terms. A learned potential proposed the structures, r²SCAN+rVV10 converged them, and any other method is a single point on those. This sort of step missed our check against measurements. Against 2 measured activation energies of water's and methanol's sticking on Si(001), with zero-point terms added, r²SCAN+rVV10 was off by 0.45 eV on average (123% of their mean size), and too low in each. On the same structures the error was 0.27 eV (74%) in HSE06-D3(BJ), 0.33 eV (92%) in rev-vdW-DF2, 0.15 eV (40%) in RPBE. An apparent activation energy of sticking is only a rough measure of the saddle's energy from the gas. No precursor was checked. These checks, and any counts of repeated searches, are from calculations in our DFT code, another code. On our DFT code's structures for 81 cases, VASP's barriers and energies differed from that code's by a mean 0.016 eV in r²SCAN+rVV10 (1.4% of their mean size), by 0.009 eV or less in HSE06-D3(BJ) and RPBE (under 1%), and by 0.031 eV in rev-vdW-DF2 (3%). In the 38 quickest of 64 cases that were repeated whole, r²SCAN+rVV10's values differed by a median 0.013 eV (1%). But three of those searches ended with another path or site, and had values up to fourfold, or 1.5 eV, apart. RPBE has no dispersion term, so can put a state that dispersion binds, as it does a large adsorbed molecule, far too high. The methods' agreement is therefore also counted without it."}, {"for": ["bare α-quartz SiO₂(0001), closed by siloxane bridges"], "about": "Plane-wave PAW DFT on slabs in VASP 6.6.1, with no zero-point terms. A learned potential proposed the structures, r²SCAN+rVV10 converged them, and any other method is a single point on those. This sort of step missed our check against measurements. Against 2 measured activation energies of water's and methanol's sticking on Si(001), with zero-point terms added, r²SCAN+rVV10 was off by 0.45 eV on average (123% of their mean size), and too low in each. On the same structures the error was 0.27 eV (74%) in HSE06-D3(BJ), 0.33 eV (92%) in rev-vdW-DF2, 0.15 eV (40%) in RPBE. An apparent activation energy of sticking is only a rough measure of the saddle's energy from the gas. No precursor was checked. These checks, and any counts of repeated searches, are from calculations in our DFT code, another code. On our DFT code's structures for 81 cases, VASP's barriers and energies differed from that code's by a mean 0.016 eV in r²SCAN+rVV10 (1.4% of their mean size), by 0.009 eV or less in HSE06-D3(BJ) and RPBE (under 1%), and by 0.031 eV in rev-vdW-DF2 (3%). In the 38 quickest of 64 cases that were repeated whole, r²SCAN+rVV10's values differed by a median 0.013 eV (1%). But three of those searches ended with another path or site, and had values up to fourfold, or 1.5 eV, apart. RPBE has no dispersion term, so can put a state that dispersion binds, as it does a large adsorbed molecule, far too high. The methods' agreement is therefore also counted without it. A value “on a cluster” is a hybrid's on the slab, corrected to the named method on a cluster that is cut from it, and so isn't independent of that hybrid's."}], "members": [{"member": "bare Si(100), with buckled dimers (p(2×2))", "r²SCAN+rVV10": -2.95, "HSE06-D3(BJ)": -3.04, "rev-vdW-DF2": -2.72, "RPBE": -1.9}, {"member": "bare amorphous InGaZnO₄", "note": "It lies at whichever site of one amorphous patch its own search chose, so a difference from another member can be that of their sites.", "r²SCAN+rVV10": -2.91, "HSE06-D3(BJ)": -2.92, "rev-vdW-DF2": -2.51, "RPBE": -1.4}, {"member": "bare anatase TiO₂(101)", "note": "Its own record lists a doubt. In RPBE another of its products lies lower.", "r²SCAN+rVV10": -1.1, "HSE06-D3(BJ)": -1.16, "rev-vdW-DF2": -0.75, "RPBE": 0.56}, {"member": "bare monoclinic HfO₂(-111)", "note": "Its own record lists a doubt.", "r²SCAN+rVV10": -1.28, "HSE06-D3(BJ)": -1.4, "rev-vdW-DF2": -0.97, "RPBE": 0.2}, {"member": "bare monoclinic ZrO₂(-111)", "note": "Its own record lists a doubt.", "r²SCAN+rVV10": -1.14, "HSE06-D3(BJ)": -1.31, "rev-vdW-DF2": -0.87, "RPBE": 0.29}, {"member": "bare α-Al₂O₃(0001)", "r²SCAN+rVV10": -2.41, "HSE06-D3(BJ)": -2.48, "rev-vdW-DF2": -2.12, "RPBE": -0.88}, {"member": "bare α-quartz SiO₂(0001), closed by siloxane bridges", "note": "Its own record says why its value may be off, so it's left out here."}, {"member": "bare β-Si₃N₄(0001)", "note": "Its own record lists a doubt.", "r²SCAN+rVV10": -4.04, "HSE06-D3(BJ)": -4.22, "rev-vdW-DF2": -3.72, "RPBE": -2.4}], "agreement": {"margin": 0.03, "all methods but RPBE": {"on_each_member's_sign": {"agree": 7, "disagree": 0}, "on_each_pair's_order": {"agree": 21, "disagree": 0}}, "all methods": {"on_each_member's_sign": {"agree": 4, "disagree": 3}, "on_each_pair's_order": {"agree": 21, "disagree": 0}}, "HSE06-D3(BJ) against r²SCAN+rVV10": {"on_each_member's_sign": {"agree": 7, "disagree": 0}, "on_each_pair's_order": {"agree": 21, "disagree": 0}, "mean_difference": -0.1, "mean_absolute_difference_as_percent_of_the_mean_size": 4.4, "mean_absolute_difference_in_changes_between_members_as_percent_of_their_mean_size": 5.5}, "rev-vdW-DF2 against r²SCAN+rVV10": {"on_each_member's_sign": {"agree": 7, "disagree": 0}, "on_each_pair's_order": {"agree": 21, "disagree": 0}, "mean_difference": 0.31, "mean_absolute_difference_as_percent_of_the_mean_size": 13.7, "mean_absolute_difference_in_changes_between_members_as_percent_of_their_mean_size": 5.0}, "RPBE against r²SCAN+rVV10": {"on_each_member's_sign": {"agree": 4, "disagree": 3}, "on_each_pair's_order": {"agree": 21, "disagree": 0}, "mean_difference": 1.47, "mean_absolute_difference_as_percent_of_the_mean_size": 65.1, "mean_absolute_difference_in_changes_between_members_as_percent_of_their_mean_size": 16.3}}}]}